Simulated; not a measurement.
{"formula": "Ti10BBi6", "space_group": "P-31m", "property": "relaxed structure and formation energy", "method": {"name": "r²SCAN", "program": "dft", "known_error": "On compounds other than oxides and halides in our tests, it missed measured formation enthalpies by 0.06 eV per atom and volumes by 1.6% on average. Its competing phases and elements may have used any of our builds. Put on one zero, their energies agreed within 0.13 meV per atom in nine of ten, but about one magnetic run in fifty ended in another state."}, "notes": ["A learned potential took the relaxation's first steps, and DFT finished it. No distortion of lower symmetry was looked for, except any that an order of spins or orbitals brings, so the crystal may be unstable against one.", "The values with spin–orbit coupling rest on a further run, with no atom moved and the spins started along c. All the others leave it out. In our tests on four compounds of Pb, formation energies lay 0.12 eV per atom below measured enthalpies on average without the coupling, and 0.03 below with it.", "The hull is built from a list of measured and predicted phases of these elements, in the same method. Most of those were relaxed by a learned potential and then loosely by DFT, which in a few left the potential's cell as it was.", "In our tests the cohesive energies of 22 transition metals missed by 0.4 eV per atom on average, and a compound carries its elements' errors in proportion.", "Without spin–orbit coupling, which lowers free atoms of Tl, Pb, Bi and Po, the cohesive energy is too high.", "The states at the Fermi level are averaged over about 0.1 eV.", "A label such as Ti1 counts that element's sites, in the structure's order.", "The formation energy is relative to ω-Ti (lower in r²SCAN than its usual form), α-rhombohedral B and rhombohedral Bi.", "Our list of phases has no other structure of this formula, so none was compared.", "r²SCAN can give a metal moments that are too large, or that the real one lacks, and can choose the wrong order."], "values": {"formation_energy_eV_per_atom": -0.266, "energy_above_hull_meV_per_atom": 64, "cohesive_energy_eV_per_atom": 4.19, "band_gap_eV": 0.0, "states_at_fermi_level_per_eV_per_atom": 0.64, "unenhanced_sommerfeld_coefficient_mJ_per_K2_per_mol_of_atoms": 1.52, "density_g_per_cm3": 8.84, "volume_Å3_per_atom": 19.27, "magnetic_order": "ferrimagnetic", "kind_of_order_is_decided_in_this_method": true, "net_moment_μB_per_formula_unit": 1.94, "formation_energy_with_spin_orbit_eV_per_atom": -0.229, "band_gap_with_spin_orbit_eV": 0.0, "states_at_fermi_level_with_spin_orbit_per_eV_per_atom": 0.64, "dimensions_of_bonding": 3, "is_polar": false, "nearest_neighbours_Å": {"Ti–B": 2.25, "Ti–Ti": 2.8, "Ti–Bi": 2.81}, "neighbours": {"Ti1": "8 Ti (2 at 2.80 and 6 at 3.53 Å) and 6 Bi at 2.90 Å", "Ti2": "2 Ti at 2.80 Å and 6 Bi at 2.88 Å", "Ti3": "1 B at 2.25 Å, 5 Bi at 2.81 to 3.19 Å and 10 Ti at 3.18 to 3.61 Å", "B": "6 Ti at 2.25 Å [BTi₆ octahedron]", "Bi": "9 Ti at 2.81 to 3.19 Å and 2 Bi at 3.26 and 3.35 Å"}, "lowest_mixture_of_other_formulas": [{"formula": "Ti4BBi2", "space_group": "I4/m", "share_of_atoms": 0.412, "formation_energy_eV_per_atom": -0.439, "structure_is_by_analogy": true}, {"formula": "Ti5Bi4", "space_group": "I4/m", "share_of_atoms": 0.353, "formation_energy_eV_per_atom": -0.259, "structure_is_from": "Alexandria"}, {"formula": "Ti2Bi", "space_group": "I4/mmm", "share_of_atoms": 0.235, "formation_energy_eV_per_atom": -0.248, "structure_is_from": "the Materials Project"}], "energy_above_that_mixture_meV_per_atom": 64}, "structure": {"cell": {"a": 8.221, "c": 5.596}, "sites": [["Ti", "2c", "1/3", "2/3", 0], ["Ti", "2d", "1/3", "2/3", 0.5], ["Ti", "6k", 0.2236, 0, 0.2324], ["B", "1a", 0, 0, 0], ["Bi", "6k", 0.3931, 0, 0.7456]], "relaxed_in": "r²SCAN", "before_relaxation": {"source": "a calculated one from the Alexandria database", "space_group": "P-31m", "cell": {"a": 8.286, "c": 5.579}, "sites": [["Ti", "2c", "1/3", "2/3", 0], ["Ti", "2d", "1/3", "2/3", 0.5], ["Ti", "6k", 0.2203, 0, 0.2369], ["B", "1a", 0, 0, 0], ["Bi", "6k", 0.3932, 0, 0.7461]]}}, "run_times": {"relaxation_and_ground_state": ["The learned potential PET-MAD, first guess at the structure, which DFT may not use (17 atoms): 9 s on 4 vCPUs (Intel Xeon).", "r²SCAN single point (17 atoms, 45 k-points, spin-polarised): 90 s on 4 vCPUs (Intel Xeon).", "r²SCAN single point, 4 runs (34 atoms, spin-polarised, light settings): from 4.2 min to 5.7 min (both of those: 100 k-points) on 16 vCPUs (AMD EPYC), summing to 20 min.", "r²SCAN relaxation (17 atoms, 175 k-points, spin-polarised, 7 steps): 37 s on 16 vCPUs (AMD EPYC).", "r²SCAN single point (17 atoms, 175 k-points, light settings): 28 s on 4 vCPUs (Intel Xeon).", "r²SCAN single point, 16 runs (spin-polarised): from 12 s (17 atoms, 175 k-points, light settings) to 88 s (34 atoms, 96 k-points, light settings) on 16 vCPUs, summing to 9.8 min.", "r²SCAN single point with band energies (17 atoms, 324 k-points, bands at 95 k-points, spin-polarised): 38 s on 16 vCPUs (AMD EPYC).", "r²SCAN single point with density of states (17 atoms, 81 k-points, 648-point k-mesh for the density of states, spin-polarised): 15 s on 16 vCPUs (AMD EPYC).", "r²SCAN+SOC single point with density of states (17 atoms, 81 k-points, 648-point k-mesh for the density of states): 2.1 min on 16 vCPUs (Intel Xeon).", "Together these used 9.2 vCPU-hours."]}}